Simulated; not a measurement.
{"film": "amorphous InGaZnO₄ of low density (5.24 g/cm³)", "defect": "an oxygen vacancy", "method": "Plane-wave PAW DFT in VASP 6.6.1, with the potentials In_d, Ga_d_GW, Zn, O and H, at 450 eV, in a periodic amorphous cell of about 72 metal atoms, made self-consistent at the one k-point (¼, ¼, ¼). Each run begins with a rough one in PBEsol, which in a charged cell gives a BRMIX warning, as it starts from neutral atoms. Every run is a single point at a structure that r²SCAN relaxed in our DFT code, in a cell that a learned potential had quenched. A defect's structure is a minimum from a search about one site. It needn't be the lowest there, nor its charge the stable one. The cell has one defect for about 100 O, and a uniform background cancels any charge. Its O are matched to the perfect film's by the least movement, which also names any vacant site, and a distance from the defect is from the nearest of that site and its H. r²SCAN and LAK are meta-GGAs, and HSE06 is a screened hybrid. A quadrupole coupling, as NMR sees it, is C_Q = eQV_zz/h, where V_zz is the largest principal value in size of the electric field gradient at the nucleus, with the atoms at rest and no spin. η is that tensor's asymmetry, from 0 to 1, and near 1 the sign of C_Q means little. Q is 2.85783 for ²H, −25.58 for ¹⁷O, 772 for ¹¹⁵In, 107 for ⁷¹Ga and 122 for ⁶⁷Zn, in mb (Pyykkö, Mol. Phys. 116, 1328, 2018), the last good to 8%. The cores are frozen, so their polarisation is left out. The atoms described are any H, any hydroxyl's O, the nearest metal to any H on metal and, where electrons are trapped, the nearby metal or pair of metals whose spheres gain most s electrons in r²SCAN. Beside an H, those must also match the metals that hold the electrons in our DFT code. If that leaves no O or no metal, the most changed one is added, which is that within 4 Å whose 1s level the defect moves most, up or down. In, Ga and Zn count as bonded to O within 2.65, 2.35 and 2.5 Å, and to H within 2.45, 2.2 and 2.25, and H to O within 1.3.", "film's_making": "The film is modelled by 8 cubic, periodic and stoichiometric cells of 168 atoms, with no surface and no hydrogen of their own. A learned potential cooled each from a melt, at 10 K/ps from 1,900 to 700 K, in a swollen box that it then released, which left it less dense, with wider voids. r²SCAN relaxed the cells to zero pressure, though a cube keeps a shear stress of about 1 GPa, and aged them: it put a vacancy (neutral, and +2) or a proton at each O, or a hydride beside each metal atom, relaxed, undid that and relaxed again, and kept any form that was over 0.04 eV lower with no O–O or metal–metal bond. A wider search can still find lower ones. A sputtered or ALD film isn't made so, and its structure may differ.", "known_errors": "Against PySCF's r²SCAN with all electrons in 11 small molecules, the gradients at In, Ga and Zn were on average 10 to 12% too small with the usual potentials, and 2 to 4% with semicore ones, which free the next s and p shells. With either they were about 4% too small at O, and 3% too large at H. In four cells of amorphous InGaZnO₄, semicore potentials raised In's by 10%, Ga's by 9% and Zn's by 4%. No value here is corrected for that. In five defects' cells with the usual potentials, a cutoff of 600 eV or four k-points moved an element's in r²SCAN by under 1% on average. No larger cell was tried, and no second code has repeated a film.", "lab_check": "Against seven measured couplings of Zn, Ga and O in crystalline oxides and hydroxides, r²SCAN's median miss was 20%, which misses our bar of 15%, LAK's 20% and HSE06's 18%. r²SCAN's were 20 to 26% too small at three Ga, 43% at the one Zn, and up to 17% too large at three O. With semicore potentials, which we tried afterwards, its median miss was 18%. We found none at In or H, or in a film.", "series": "Quadrupole couplings: oxygen vacancies in amorphous InGaZnO₄ of low density (5.24 g/cm³)", "cell": {"name": "cell 6, site 162", "atoms_with_no_defect": "In24 Ga24 Zn24 O96", "side_Å": 13.49, "film's_density_g/cm³": 5.24}, "charge": "+2", "metals_about_the_vacant_site_in_the_perfect_film": "InZn2", "atoms_within_4_Å_of_the_defect_or_described_below,_by_their_numbers_in_this_cell,_xyz_in_Å": "the vacant site: 0.00 0.00 0.00; Zn 53: -0.63 -1.84 -1.05; In 1: -1.34 1.65 -1.03; O 150: 0.64 2.11 -0.91; O 101: -0.24 -2.26 0.96; O 157: -1.18 -0.59 -2.38; Zn 57: 2.94 0.21 0.28; O 117: 1.33 -2.35 -1.26; Ga 37: 1.55 -2.60 0.61; Ga 33: 1.21 2.82 0.72; O 89: 2.71 -1.38 1.29; O 144: 2.65 1.81 1.21; O 75: -3.21 0.67 -1.10; O 122: -0.19 3.13 1.78; O 134: 3.26 -0.06 -1.60; Ga 24: 2.44 -1.42 -2.52; O 137: -1.81 -3.36 -0.96; O 138: -2.55 3.00 0.12; Ga 31: -1.50 -3.59 0.81", "about_this_form": ["A wider search in r²SCAN has since found a lower form at this site and charge."], "nuclei": [{"nucleus": "¹⁷O of atom 150", "is": "the most changed O within 4 Å", "neighbours_(and_how_many_O_each_metal_has)": "Ga at 1.87 Å (4 O), In at 2.03 Å (5 O), In at 2.19 Å (5 O)", "from_the_defect_Å": 2.39, "in_the_perfect_film": "Ga at 1.85 Å (4 O), In at 2.02 Å (5 O), In at 2.08 Å (5 O)", "moved_from_there_Å": 0.41, "in_the_perfect_film_in_r²SCAN": {"C_Q_MHz": 4.49, "η": 0.54}, "C_Q_MHz": {"r²SCAN": -4.3, "LAK": -4.05, "HSE06": -4.52}, "η": {"r²SCAN": 0.98, "LAK": 0.96, "HSE06": 0.97}}, {"nucleus": "⁶⁷Zn of atom 57", "is": "the most changed metal within 4 Å", "neighbours": "O at 1.87, 1.90 and 1.92 Å; nearest metal Ga at 3.15 Å", "from_the_defect_Å": 2.96, "in_the_perfect_film": "O at 1.96, 1.98, 1.99 and 2.12 Å; nearest metal Ga at 2.94 Å", "moved_from_there_Å": 0.98, "in_the_perfect_film_in_r²SCAN": {"C_Q_MHz": 10.4, "η": 0.8}, "C_Q_MHz": {"r²SCAN": 53.1, "LAK": 54.0, "HSE06": 53.5}, "η": {"r²SCAN": 0.15, "LAK": 0.14, "HSE06": 0.17}}], "other_atoms_within_4_Å": {"columns": "the atom (and its neighbours), its distance from the defect in Å, C_Q in MHz in the perfect film in r²SCAN, the same here in r²SCAN, LAK and HSE06, and η here in r²SCAN", "rows": ["Zn 53 (4 O) 2.21 27.4 30.7 31.0 31.1 0.42", "In 1 (5 O) 2.36 349 -311 -307 -331 0.18", "O 101 (Ga2Zn) 2.46 -3.87 4.11 3.94 4.12 0.86", "O 157 (In2GaZn, was InGaZn) 2.72 3.24 2.99 2.83 3.08 0.66", "O 117 (InGa2Zn) 2.98 -3.32 -2.39 -2.25 -2.52 0.35", "Ga 37 (4 O) 3.09 -15.4 16.4 16.4 17.1 0.40", "Ga 33 (4 O) 3.15 13.4 -17.6 -17.8 -18.5 0.57", "O 89 (GaZn2) 3.31 5.40 5.58 5.05 5.77 0.10", "O 144 (Ga2Zn) 3.43 5.49 6.19 5.74 6.38 0.26", "O 75 (In4) 3.46 1.81 -2.75 -2.48 -2.91 0.69", "O 122 (InGaZn) 3.60 3.96 4.32 3.94 4.48 0.67", "O 134 (Ga2Zn) 3.63 5.55 5.49 5.05 5.68 0.27", "Ga 24 (4 O) 3.79 23.6 20.6 20.7 21.4 0.60", "O 137 (InGaZn) 3.94 5.41 4.24 3.89 4.44 0.68", "O 138 (In3) 3.94 4.72 5.06 4.65 5.28 0.54", "Ga 31 (4 O) 3.98 26.9 -15.8 -15.7 -16.3 0.51"]}, "run_times": ["r²SCAN ground state, with core levels and field gradients, in VASP, 2 runs (167 to 168 atoms): 694 to 827 s each on 16 vCPUs (AMD EPYC).", "LAK ground state, with core levels and field gradients, in VASP (167 atoms): 710 s on 16 vCPUs (Intel Xeon).", "HSE06 ground state, with core levels and field gradients, in VASP (167 atoms): 3,112 s on 16 vCPUs (Intel Xeon)."]}